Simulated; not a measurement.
{"formula": "Co6AlSi", "space_group": "P4/mmm", "property": "relaxed structure and formation energy", "method": {"name": "r²SCAN", "program": "dft", "known_error": "On magnetic metals in our tests, it missed measured formation enthalpies by 0.08 eV per atom and volumes by 2% on average. Its competing phases and elements may have used one too. Put on one zero, their energies agreed within 0.13 meV per atom in nine of ten, but about one magnetic run in fifty ended in another state."}, "notes": ["A learned potential took the relaxation's first steps, and DFT finished it. No distortion of lower symmetry was looked for, except any that an order of spins or orbitals brings, so the crystal may be unstable against one.", "The hull is built from a list of measured and predicted phases of these elements, in the same method. Most of those were relaxed by a learned potential and then loosely by DFT, which in a few left the potential's cell as it was.", "In our tests the cohesive energies of 22 transition metals missed by 0.4 eV per atom on average, and a compound carries its elements' errors in proportion.", "The states at the Fermi level are averaged over about 0.1 eV.", "A label such as Co1 counts that element's sites, in the structure's order.", "The formation energy is relative to ferromagnetic fcc Co (lower in r²SCAN than its usual form), fcc Al and diamond Si.", "r²SCAN puts the magnetic metals Cr, Fe and Co too low in energy beside many of their compounds, so one that has been made can seem unstable, most of all where that element is among its competing phases. In our tests, the formation energies of CoSb, Co₂P, Zr₂Co, HfCo₂, FeGe, FeSi and Cr₃Si lay about 0.1 to 0.2 eV per atom above measured ones, but those of Pt's alloys with Cr or Fe (CrPt₃, FePt, FePt₃ and Fe₃Pt) lay about as far below.", "r²SCAN can give a metal moments that are too large, or that the real one lacks, and can choose the wrong order."], "structure": {"cell": {"a": 3.954, "c": 5.614}, "sites": [["Co", "1a", 0, 0, 0], ["Co", "1d", 0.5, 0.5, 0.5], ["Co", "4i", 0, 0.5, 0.2419], ["Al", "1b", 0, 0, 0.5], ["Si", "1c", 0.5, 0.5, 0]], "relaxed_in": "r²SCAN", "before_relaxation": {"source": "a calculated one from the Open Quantum Materials Database", "space_group": "P4/mmm", "cell": {"a": 3.964, "c": 5.613}, "sites": [["Co", "1a", 0, 0, 0], ["Co", "1d", 0.5, 0.5, 0.5], ["Co", "4i", 0, 0.5, 0.2413], ["Al", "1b", 0, 0, 0.5], ["Si", "1c", 0.5, 0.5, 0]]}}, "values": {"formation_energy_eV_per_atom": -0.241, "energy_above_hull_meV_per_atom": 18, "cohesive_energy_eV_per_atom": 4.82, "band_gap_eV": 0.0, "states_at_fermi_level_per_eV_per_atom": 0.41, "unenhanced_sommerfeld_coefficient_mJ_per_K2_per_mol_of_atoms": 0.97, "density_g_per_cm3": 7.73, "volume_Å3_per_atom": 10.97, "magnetic_order": "ferromagnetic", "kind_of_order_is_decided_in_this_method": true, "net_moment_μB_per_formula_unit": 9.02, "dimensions_of_bonding": 3, "is_polar": false, "nearest_neighbours_Å": {"Co–Co": 2.4, "Co–Si": 2.4, "Co–Al": 2.45}, "neighbours": {"Co1": "8 Co at 2.40 Å, 4 Si at 2.80 Å and 2 Al at 2.81 Å", "Co2": "8 Co at 2.45 Å, 4 Al at 2.80 Å and 2 Si at 2.81 Å", "Co3": "9 Co at 2.40 to 2.80 Å, 2 Si at 2.40 Å and 2 Al at 2.45 Å", "Al": "14 Co (8 at 2.45, 4 at 2.80 and 2 at 2.81 Å)", "Si": "14 Co (8 at 2.40, 4 at 2.80 and 2 at 2.81 Å)"}, "shortest_distances_of_other_pairs_Å": {"Al–Al": 3.95, "Si–Si": 3.95, "Al–Si": 3.96}, "lowest_mixture_of_other_formulas": [{"formula": "Co2AlSi", "space_group": "Fm-3m", "share_of_atoms": 0.5, "formation_energy_eV_per_atom": -0.517, "structure_is_by_analogy": true}, {"formula": "Co", "share_of_atoms": 0.5}], "energy_above_that_mixture_meV_per_atom": 18}, "notes_on_the_results": {"notes": ["Another structure of this formula, one built by analogy with a form of Ni₆AlSi, in space group P4/mmm too but with its atoms arranged differently, lies 8 meV per atom below the crystal. That structure has a formation energy of −0.249 eV per atom and 11.1 Å³ per atom, and is listed with 8 atoms in its primitive cell. On its own mesh of k-points, that structure's gap is zero in r²SCAN."]}, "run_times": {"relaxation_and_ground_state": ["The learned potential PET-OMat, first guess at the structure, which DFT may not use (8 atoms): 7 s on 4 vCPUs (Intel Xeon).", "r²SCAN single point, 8 runs (8 atoms): from 8 s (490 k-points, light settings) to 26 s (972 k-points, spin-polarised) on 4 vCPUs (AMD EPYC), summing to 1.9 min.", "r²SCAN single point, 6 runs (16 atoms, spin-polarised): from 16 s (250 k-points, light settings) to 26 s (245 k-points, light settings) on 16 vCPUs (AMD EPYC), summing to 2.1 min.", "r²SCAN relaxation, 5 runs (spin-polarised): from 12 s (8 atoms, 490 k-points, 6 steps) to 37 s (16 atoms, 256 k-points, 9 steps) on 16 vCPUs (AMD EPYC), summing to 1.8 min.", "r²SCAN single point, 4 runs (8 atoms, 490 k-points, spin-polarised, light settings): 63 s to 4.0 min each on 4 vCPUs (AMD EPYC), summing to 11 min.", "r²SCAN single point, 2 runs (spin-polarised, light settings): 77 s (8 atoms, 490 k-points) and 3.3 min (16 atoms, 256 k-points) on 16 vCPUs (AMD EPYC).", "r²SCAN single point, with its SCF unconverged (16 atoms, 256 k-points, spin-polarised, light settings): 7.4 min on 4 vCPUs (AMD EPYC).", "r²SCAN relaxation (8 atoms, 490 k-points, spin-polarised, 2 steps): 33 s on 16 vCPUs (AMD EPYC).", "r²SCAN single point with band energies (8 atoms, 972 k-points, bands at 224 k-points, spin-polarised): 15 s on 16 vCPUs (AMD EPYC).", "Together these used 3.9 vCPU-hours."]}}